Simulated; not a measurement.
{"title": "Later ligand exchange, on hydroxylated α-Al₂O₃(0001), with 15.3 bridging OH per nm²: first BCl₃ binds at O–H and loses Cl as HCl; then the grafted group loses Cl as HCl to another O–H; and in this step the grafted group loses Cl as HCl to another O–H", "sort": "later ligand exchange", "process": "Steps of this sort occur in a precursor's half-cycle of atomic layer deposition. These molecules and this surface are one of many combinations that were calculated for comparison, and need not be a working process.", "equation": "O–H* + (O)₂BCl* → (O)₃B* + HCl", "notation": "A star marks what is bound to the surface. The atoms before a grafted atom count the surface's hydrogens that its ligands have taken, and it may be bonded to more.", "surface": "hydroxylated α-Al₂O₃(0001), with 15.3 bridging OH per nm², carrying the product of O–H* + BCl₃ → O–BCl₂* + HCl, and then of O–H* + O–BCl₂* → (O)₂BCl* + HCl. Its B atom is bonded to two O and one OH of the face's own", "molecules": ["BCl₃, boron trichloride", "HCl, hydrogen chloride"], "series": [{"series": "on several surfaces: first BCl₃ binds at X–H and loses Cl as HCl; then the grafted group loses Cl as HCl to another X–H; and in this step the grafted group loses Cl as HCl to another X–H", "what_changes": "the surface", "here": "hydroxylated α-Al₂O₃(0001), with 15.3 bridging OH per nm²"}, {"series": "on hydroxylated α-Al₂O₃(0001), with 15.3 bridging OH per nm²: first MCl₃ binds at O–H and loses Cl as HCl; then the grafted group loses Cl as HCl to another O–H; and in this step the grafted group loses Cl as HCl to another O–H", "what_changes": "the central atom M", "here": "B"}, {"series": "on hydroxylated α-Al₂O₃(0001), with 15.3 bridging OH per nm²: BCl₃ loses one Cl after another, the first as it arrives from the gas", "what_changes": "the number of ligands already lost", "here": 2}], "method": {"slab": "The slab was cut from the bulk crystal, with 4 Al–O₃–Al layers, of which the lowest is held. Each outer Al was replaced by three H. Its back is bare and relaxed. The cell has r²SCAN+rVV10's own lattice constants. For this record DFT relaxed all but the 35 held atoms of the slab's 154 (Al₄₉BH₁₉O₈₄Cl), in a periodic cell of 12.58 by 12.58 Å at 120° (1.37 nm²) that is 22.5 Å high.", "dft": "Plane-wave PAW DFT in our DFT code, with a cutoff of 540 eV (around which the plane waves fade out), the Γ point alone, Gaussian smearing of 0.01 eV and a dipole correction. Each gas is one molecule in a box, at the same cutoff. Structures were converged on r²SCAN+rVV10's own forces, to 0.03 eV/Å unless a doubt says otherwise, by our optimiser, in which a learned potential only chooses the next point. Each energy is then a single point with a search for lower electronic states, magnetic ones included. The values in HSE06-D3(BJ), rev-vdW-DF2, RPBE and ωB97M-V are such single points on r²SCAN+rVV10's structures, and not those methods' own minima or saddles. RPBE has no dispersion term, so can put a state that dispersion binds, as it does a large adsorbed molecule, far too high.", "search": "Paths were searched with the potential PET-MAD (PET-MAD-S 1.6, learned from r²SCAN without spin), with D3(BJ) added. From 9 choices of reacting atoms it relaxed 192 poses with the bonds half made, tried to climb from 32 of them to saddles, and drove the bonds from 20 other starts, and found 11 paths, repeats included. The choices were of these sorts: at an OH bonded to two Al and one B, with that group's own hydrogen; at an OH bonded to two Al, with that group's own hydrogen; at an OH bonded to two Al, with the proton of a neighbour, an OH bonded to two Al; at an OH bonded to two Al and one B, with the proton of a neighbour, an OH bonded to two Al. A second learned potential made 146 further searches for saddles. 4 of the lowest paths were then tried in DFT. The record gives one that runs downhill from the gas if there is one, and otherwise the lowest, preferring those without side reactions. Each saddle has a negative curvature in DFT, and was followed down on both sides. A lower path, or another reaction altogether, may exist.", "zero_point_terms": "They are harmonic, from the vibrations of 8 atoms at and around the reacting bonds, with all the others held. Each is for r²SCAN+rVV10's own states, and needn't suit a method whose value is between others.", "warnings": "The optimiser's points go through the program's interface for dynamics, which can warn of a trajectory's energy whenever the search jumps to an unrelated structure. A real change of electronic state at a given structure shows against its single point, and is then listed as a doubt."}, "known_errors": ["This sort of step missed our check against measurements. Against 4 measured apparent activation energies, of silanes with silica's OH and of water with Al–CH₃, with zero-point terms added, r²SCAN+rVV10 was off by 0.27 eV on average (31% of their mean size), and too low in 2. On the same structures the error was 0.26 eV (30%) in HSE06-D3(BJ), 0.28 eV (33%) in rev-vdW-DF2, 0.48 eV (56%) in RPBE. Of 5 differences over 0.3 eV between those cases, r²SCAN+rVV10 had the right sign in 3, and was off by 0.45 eV (55%) on average. One reference was measured in supercritical CO₂, and one is our slope through two measured rates. No barrier of a metal precursor, or on a nitride, was checked. As a rough test of energies, one molecule's ligand exchanges in r²SCAN+rVV10 released this share of a whole cycle's measured heat, which includes the film's condensation: 72% for Al₂O₃.", "In 97 random steps of this kind, searched with one potential, a second search with twice the tries found a path more than 0.1 eV lower, or one with no barrier, in 16, where barriers averaged 0.9 eV. Three slower ones hadn't ended, and neither search can find a mechanism that wasn't among its routes.", "On our structures, mostly of non-metals, VASP's single points repeated 133 of r²SCAN+rVV10's barriers to 0.008 eV on average (1% of their mean size), and 159 reaction energies to 0.012 eV (1%). A finer k-mesh moved such values by under 0.01 eV on average (under 1%), and by 0.17 eV at most.", "Energies are electronic ones, extrapolated to no smearing, with no zero-point, thermal or entropy terms and no spin–orbit coupling. They hold for this slab and coverage, and the slab's size wasn't varied for this case."], "reacting_bonds": {"site_and_mechanism": "at an OH bonded to two Al and one B, with that group's own hydrogen", "bonds_to_form": ["H142–Cl154"], "bonds_to_break": ["O122–H142"], "bonds_free_to_break_or_stay": ["B153–Cl154"]}, "outcome": "One saddle was found on the path. The path's largest rise is from the path's end to the products apart.", "values": [{"quantity": "barrier", "definition": "The energy of the saddle less that of the surface before the step.", "eV": {"r²SCAN+rVV10": 0.22, "HSE06-D3(BJ)": 0.23, "rev-vdW-DF2": 0.19, "RPBE": 0.17, "ωB97M-V": 0.25}, "agreement": "The slab's 4 methods with dispersion span 0.06 eV, or 27% of r²SCAN+rVV10's value.", "zero_point_term_to_add_eV": {"r²SCAN+rVV10": -0.05}}, {"quantity": "reverse barrier", "definition": "The energy of the saddle less that of the path's end.", "eV": {"r²SCAN+rVV10": 0.37, "HSE06-D3(BJ)": 0.35, "rev-vdW-DF2": 0.4, "RPBE": 0.45, "ωB97M-V": 0.36}, "agreement": "The slab's 4 methods with dispersion span 0.05 eV, or 14% of r²SCAN+rVV10's value.", "zero_point_term_to_add_eV": {"r²SCAN+rVV10": 0.05}}, {"quantity": "largest rise", "definition": "Each method's own largest rise from one state to a later one, between the reactants and the products, among the states that it calculated. In r²SCAN+rVV10 it's from the path's end to the products apart.", "eV": {"r²SCAN+rVV10": 0.54, "HSE06-D3(BJ)": 0.55, "rev-vdW-DF2": 0.49, "RPBE": 0.17, "ωB97M-V": 0.44}, "agreement": "The slab's 4 methods with dispersion span 0.11 eV, or 20% of r²SCAN+rVV10's value.", "zero_point_term_to_add_eV": {"r²SCAN+rVV10": -0.05}}, {"quantity": "reaction energy", "definition": "The energy of the products apart less that of the surface before the step. It's negative where the step releases energy. The surface after was relaxed from this path's end, and may not be in its lowest form.", "eV": {"r²SCAN+rVV10": 0.39, "HSE06-D3(BJ)": 0.43, "rev-vdW-DF2": 0.28, "RPBE": -0.15, "ωB97M-V": 0.34}, "agreement": "The slab's 4 methods with dispersion agree on the sign, and span 0.15 eV, or 38% of r²SCAN+rVV10's value. RPBE, without dispersion, has the opposite sign to r²SCAN+rVV10.", "zero_point_term_to_add_eV": {"r²SCAN+rVV10": -0.14}}, {"quantity": "reaction energy before anything leaves", "definition": "The energy of the path's end less that of the surface before the step.", "eV": {"r²SCAN+rVV10": -0.14, "HSE06-D3(BJ)": -0.12, "rev-vdW-DF2": -0.21, "RPBE": -0.28, "ωB97M-V": -0.1}, "agreement": "The slab's 4 methods with dispersion agree on the sign, and span 0.11 eV, or 79% of r²SCAN+rVV10's value. RPBE, without dispersion, has the same sign as r²SCAN+rVV10.", "zero_point_term_to_add_eV": {"r²SCAN+rVV10": -0.1}}, {"quantity": "desorption energy of what leaves", "definition": "The energy of the products apart less that of the path's end. It includes the surface's relaxation afterwards, and no barrier to it was searched for.", "eV": {"r²SCAN+rVV10": 0.54, "HSE06-D3(BJ)": 0.55, "rev-vdW-DF2": 0.49, "RPBE": 0.13, "ωB97M-V": 0.44}, "agreement": "The slab's 4 methods with dispersion agree on the sign, and span 0.11 eV, or 20% of r²SCAN+rVV10's value. RPBE, without dispersion, has the same sign as r²SCAN+rVV10.", "zero_point_term_to_add_eV": {"r²SCAN+rVV10": -0.05}}], "rate_constants": {"about": "log₁₀ of rates in s⁻¹ over one saddle at one site, by harmonic transition-state theory. Each takes its method's energies, and r²SCAN+rVV10's quantum vibrations of the atoms that the zero-point terms cover, with those under 50 cm⁻¹ raised to that. The spread is that of the methods with dispersion. It isn't the whole error, since tunnelling, other paths, anharmonic motion and the other atoms' entropy are left out. None is given where a barrier is too low for the theory, or from a molecule that the method binds by under 3kT. They haven't been checked against measurements, and aren't rates of growth or etching.", "tables": [{"of": "From the surface before the step over the saddle. The products lie above this saddle, so the whole step can be far slower.", "rates": [{"celsius": 100, "log10_per_second": {"r²SCAN+rVV10": 10.4, "HSE06-D3(BJ)": 10.3, "rev-vdW-DF2": 10.8, "RPBE": 11.0, "ωB97M-V": 10.0}, "spread_in_decades": 0.8}, {"celsius": 200, "log10_per_second": {"r²SCAN+rVV10": 10.9, "HSE06-D3(BJ)": 10.8, "rev-vdW-DF2": 11.2, "RPBE": 11.4, "ωB97M-V": 10.6}, "spread_in_decades": 0.6}, {"celsius": 300, "log10_per_second": {"r²SCAN+rVV10": 11.3, "HSE06-D3(BJ)": 11.2, "rev-vdW-DF2": 11.5, "RPBE": 11.7, "ωB97M-V": 11.0}, "spread_in_decades": 0.5}, {"celsius": 400, "log10_per_second": {"r²SCAN+rVV10": 11.5, "HSE06-D3(BJ)": 11.4, "rev-vdW-DF2": 11.7, "RPBE": 11.9, "ωB97M-V": 11.3}, "spread_in_decades": 0.4}]}, {"of": "Backwards from the path's end over the saddle. The molecule can desorb instead, so this doesn't rank gases by how readily they react.", "rates": [{"celsius": 100, "log10_per_second": {"r²SCAN+rVV10": 6.5, "HSE06-D3(BJ)": 6.8, "rev-vdW-DF2": 6.0, "RPBE": null, "ωB97M-V": 6.6}, "spread_in_decades": 0.8}, {"celsius": 200, "log10_per_second": {"r²SCAN+rVV10": 7.7, "HSE06-D3(BJ)": 7.9, "rev-vdW-DF2": 7.3, "RPBE": null, "ωB97M-V": 7.8}, "spread_in_decades": 0.6}, {"celsius": 300, "log10_per_second": {"r²SCAN+rVV10": 8.5, "HSE06-D3(BJ)": 8.6, "rev-vdW-DF2": 8.1, "RPBE": null, "ωB97M-V": 8.5}, "spread_in_decades": 0.5}, {"celsius": 400, "log10_per_second": {"r²SCAN+rVV10": 9.0, "HSE06-D3(BJ)": 9.1, "rev-vdW-DF2": 8.7, "RPBE": null, "ωB97M-V": 9.1}, "spread_in_decades": 0.4}]}]}, "notes": ["A separate search over sites and conformers found no product of this equation alone that lies more than 0.05 eV below this path's."], "states": {"about": "All of these are r²SCAN+rVV10's, unless a key names another method. An atom's number is its place in the cell, and a bonded neighbour is any atom within about 1.3 times the sum of the covalent radii, which at a saddle can be a mere contact. Energies count from the surface before the step, with any arriving gas far away. An imaginary wavenumber is from DFT's curvature along a direction that the optimiser's model gave, so its size is a lower limit. Stiff vibrations are the harmonic ones above 1300 cm⁻¹, of the atoms around the reacting bonds alone. A slab's gap and edges are those of the whole thin slab at its k-points, surface states and underside included, so they aren't the material's own. Where a molecule has no bound empty level, its LUMO is a state of its box. The dipole is the whole cell's, and is positive where its positive end is on top.", "in_order": [{"state": "the surface before the step", "is": "a minimum", "energy_eV": 0.0, "lengths_Å": {"H142–Cl154": 2.35, "O122–H142": 0.97, "B153–Cl154": 1.97}, "stiff_vibrations_per_cm": [3711], "bonded_neighbours_Å": {"O122": "H142 0.97, B153 1.66, Al108 1.93, Al101 2.13", "H142": "O122 0.97", "B153": "O114 1.41, O133 1.41, O122 1.66, Cl154 1.97", "Cl154": "B153 1.97"}, "bader_charges_e": {"O122": -1.47, "H142": 0.61, "B153": 2.35, "Cl154": -0.76}, "gap_eV": {"r²SCAN+rVV10": 5.29, "HSE06-D3(BJ)": 6.02}, "band_edges_from_the_vacuum_eV": {"r²SCAN+rVV10": {"highest_filled": -6.31, "lowest_empty": -1.03}, "HSE06-D3(BJ)": {"highest_filled": -7.05, "lowest_empty": -1.03}}, "dipole_e_Å": 0.19}, {"state": "the path's start", "is": "a minimum", "energy_eV": 0.0, "lengths_Å": {"H142–Cl154": 2.35, "O122–H142": 0.97, "B153–Cl154": 1.98}}, {"state": "the saddle", "is": "a saddle", "energy_eV": 0.22, "lengths_Å": {"H142–Cl154": 1.88, "O122–H142": 1.02, "B153–Cl154": 2.54}, "angles_deg": {"O122–H142–Cl154": 135, "B153–Cl154–H142": 49}, "imaginary_wavenumber_per_cm": 134, "stiff_vibrations_per_cm": [1334, 2721], "bonded_neighbours_Å": {"O122": "H142 1.02, B153 1.53, Al108 1.94, Al101 2.11", "H142": "O122 1.02", "B153": "O114 1.37, O133 1.37, O122 1.53", "Cl154": "none"}, "bader_charges_e": {"O122": -1.56, "H142": 0.62, "B153": 2.4, "Cl154": -0.75}, "gap_eV": {"r²SCAN+rVV10": 4.83, "HSE06-D3(BJ)": 5.46}, "dipole_e_Å": -0.21}, {"state": "the path's end", "is": "a minimum", "energy_eV": -0.14, "lengths_Å": {"H142–Cl154": 1.36, "O122–H142": 1.57, "B153–Cl154": 3.62}, "stiff_vibrations_per_cm": [1995], "bonded_neighbours_Å": {"O122": "B153 1.41, Al108 1.90, Al101 2.08", "H142": "Cl154 1.36", "B153": "O114 1.38, O133 1.39, O122 1.41", "Cl154": "H142 1.36"}, "bader_charges_e": {"O122": -1.64, "H142": 0.43, "B153": 2.42, "Cl154": -0.51}, "gap_eV": {"r²SCAN+rVV10": 5.4, "HSE06-D3(BJ)": 6.16}, "dipole_e_Å": 0.2}, {"state": "the surface after the step", "is": "a minimum", "bonded_neighbours_Å": {"O122": "B153 1.39, Al108 1.86, Al101 2.01", "B153": "O114 1.39, O122 1.39, O133 1.40"}, "bader_charges_e": {"O122": -1.68, "B153": 2.42}, "gap_eV": {"r²SCAN+rVV10": 5.23, "HSE06-D3(BJ)": 5.93}, "band_edges_from_the_vacuum_eV": {"r²SCAN+rVV10": {"highest_filled": -5.84, "lowest_empty": -0.61}, "HSE06-D3(BJ)": {"highest_filled": -6.6, "lowest_empty": -0.67}}, "dipole_e_Å": 0.63}, {"state": "the leaving gas", "is": "a molecule of HCl", "lengths_Å": {"H142–Cl154": 1.28}, "stiff_vibrations_per_cm": [2970], "bonded_neighbours_Å": {"H142": "Cl154 1.28", "Cl154": "H142 1.28"}, "bader_charges_e": {"H142": 0.29, "Cl154": -0.29}, "homo_lumo_gap_eV": {"r²SCAN+rVV10": 7.77, "HSE06-D3(BJ)": 8.29}}]}, "structures": {"about": "Positions in Å of the reacting groups and the atoms that hold them, with the vacuum along +z. The slab is periodic in its plane, so two bonded atoms may be printed a cell apart. The minima and saddles are r²SCAN+rVV10's.", "the path's start": "Al101 0.95 9.87 11.30; Al108 -1.83 9.34 11.69; O114 1.30 6.73 12.51; O122 -0.26 8.68 12.61; O133 -1.11 6.32 12.51; H142 -0.12 9.08 13.48; B153 0.00 7.08 12.93; Cl154 -0.07 7.20 14.90", "the saddle": "Al101 0.95 9.87 11.32; Al108 -1.83 9.34 11.69; O114 1.29 6.76 12.53; O122 -0.25 8.65 12.57; O133 -1.09 6.34 12.51; H142 -0.23 8.83 13.58; B153 -0.01 7.15 12.70; Cl154 -0.42 7.77 15.12", "the path's end": "Al101 0.93 9.85 11.36; Al108 -1.79 9.33 11.71; O114 1.29 6.78 12.52; O122 -0.25 8.63 12.57; O133 -1.08 6.37 12.54; H142 -0.09 9.14 14.04; B153 -0.01 7.24 12.56; Cl154 -0.02 9.58 15.32"}, "run_times": ["search for the lowest product with the learned potential PET-MAD and D3(BJ), 3 runs (154 to 158 atoms): 417 to 550 s each on 16 vCPUs (AMD EPYC, Intel Xeon).", "first guesses at the step's saddles with the learned potential PET-MAD and D3(BJ), 3 runs (154 to 158 atoms): 318 to 597 s each on 16 vCPUs (AMD EPYC, Intel Xeon).", "relaxations with a learned potential, and not DFT, 3 runs (152 to 156 atoms): 21 to 38 s each on one shared H100.", "checks of the proposed structures with the learned potential PET-MAD and D3(BJ), 4 runs (154 to 158 atoms): 38 to 140 s each on 8 vCPUs (AMD EPYC, Intel Xeon).", "r²SCAN+rVV10 relaxation in our DFT code, with the learned potential PET-MAD choosing the steps, 18 runs (152 to 156 atoms): 33 to 157 s each on 16 vCPUs (AMD EPYC, Intel Xeon).", "r²SCAN+rVV10 single point in our DFT code, with a search for lower electronic states, 23 runs (152 to 156 atoms): 42 to 264 s each on 16 vCPUs (AMD EPYC, AMD EPYC 9755, Intel Xeon, Intel Xeon 6975P-C).", "r²SCAN+rVV10 relaxation of a molecule in our DFT code, with the learned potential PET-MAD choosing the steps, 2 runs (2 to 4 atoms): 15 to 16 s each on 8 vCPUs (AMD EPYC).", "r²SCAN+rVV10 single point of a molecule in our DFT code, with a search for lower electronic states, 2 runs (2 to 4 atoms): 18 to 26 s each on 8 vCPUs (AMD EPYC, Intel Xeon).", "relaxations with the learned potential PET-MAD and D3(BJ), 3 runs (152 to 156 atoms): 116 to 184 s each on 16 vCPUs (AMD EPYC, Intel Xeon).", "search for the step's paths with the learned potential PET-MAD and D3(BJ) (154 atoms): 4,744 s on 16 vCPUs (Intel Xeon).", "searches for saddles and their ends with a learned potential, and not DFT, 3 runs (154 atoms): 27 to 253 s each on one shared H100.", "turning groups about their bonds, with no energies: 2 s on 4 vCPUs (AMD EPYC).", "r²SCAN+rVV10 search for saddles and their ends in our DFT code, with the learned potential PET-MAD choosing the steps (154 atoms): 608 s on 16 vCPUs (AMD EPYC).", "rev-vdW-DF2 single point of a molecule in our DFT code, with a search for lower electronic states (2 atoms): 20 s on 8 vCPUs (Intel Xeon).", "RPBE single point of a molecule in our DFT code, with a search for lower electronic states (2 atoms): 10 s on 8 vCPUs (Intel Xeon).", "HSE06-D3(BJ) single point of a molecule in our DFT code, with a search for lower electronic states (2 atoms): 19 s on 8 vCPUs (Intel Xeon).", "ωB97M-V single point of a molecule in our DFT code, with a search for lower electronic states (2 atoms): 87 s on 8 vCPUs (Intel Xeon).", "rev-vdW-DF2 single point in our DFT code, with a search for lower electronic states (154 atoms): 39 s on 16 vCPUs (AMD EPYC).", "RPBE single point in our DFT code, with a search for lower electronic states (154 atoms): 23 s on 16 vCPUs (AMD EPYC).", "HSE06-D3(BJ) single point in our DFT code, with a search for lower electronic states (154 atoms): 17 s on one H100.", "ωB97M-V single point in our DFT code, with a search for lower electronic states (154 atoms): 27 s on one H100.", "rev-vdW-DF2 single points on 3 structures in our DFT code, with a search for lower electronic states (154 atoms): 170 s on 16 vCPUs (Intel Xeon).", "RPBE single points on 3 structures in our DFT code, with a search for lower electronic states (154 atoms): 189 s on 16 vCPUs (Intel Xeon).", "HSE06-D3(BJ) single points on 3 structures in our DFT code, with a search for lower electronic states (154 atoms): 49 s on one H100.", "ωB97M-V single points on 3 structures in our DFT code, with a search for lower electronic states (154 atoms): 80 s on one H100.", "r²SCAN+rVV10 force constants by finite differences in our DFT code, 4 runs (152 to 154 atoms): 317 to 623 s each on 16 vCPUs (AMD EPYC, Intel Xeon, Intel Xeon 6975P-C).", "r²SCAN+rVV10 force constants by finite differences in our DFT code (2 atoms): 41 s on 8 vCPUs (Intel Xeon)."]}